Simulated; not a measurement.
{"formula": "VWMoCr", "space_group": "F-43m", "property": "relaxed structure and formation energy", "method": {"name": "r²SCAN", "program": "dft", "known_error": "On magnetic metals in our tests, it missed measured formation enthalpies by 0.08 eV per atom and volumes by 2% on average. Its competing phases and elements may have used any of our builds. Put on one zero, their energies agreed within 0.13 meV per atom in nine of ten, but about one magnetic run in fifty ended in another state."}, "notes": ["A learned potential took the relaxation's first steps, and DFT finished it. No distortion of lower symmetry was looked for, except any that an order of spins or orbitals brings, so the crystal may be unstable against one.", "The values with spin–orbit coupling rest on a further run, with no atom moved and the spins started along c. All the others leave it out.", "The hull is built from a list of measured and predicted phases of these elements, in the same method. Most of those were relaxed by a learned potential and then loosely by DFT, which in a few left the potential's cell as it was.", "In our tests the cohesive energies of 22 transition metals missed by 0.4 eV per atom on average, and a compound carries its elements' errors in proportion.", "The states at the Fermi level are averaged over about 0.1 eV.", "Our list of phases has no other structure of this formula, so none was compared.", "r²SCAN puts the magnetic metals Cr, Fe and Co too low in energy beside many of their compounds, so one that has been made can seem unstable, most of all where that element is among its competing phases. In our tests, the formation energies of CoSb, Co₂P, Zr₂Co, HfCo₂, FeGe, FeSi and Cr₃Si lay about 0.1 to 0.2 eV per atom above measured ones, but those of Pt's alloys with Cr or Fe (CrPt₃, FePt, FePt₃ and Fe₃Pt) lay about as far below.", "r²SCAN can give a metal moments that are too large, or that the real one lacks, and can choose the wrong order."], "structure": {"cell": {"a": 6.106}, "sites": [["V", "4a", 0, 0, 0], ["W", "4b", 0.5, 0.5, 0.5], ["Mo", "4c", 0.25, 0.25, 0.25], ["Cr", "4d", 0.75, 0.75, 0.75]], "relaxed_in": "r²SCAN", "before_relaxation": {"source": "a calculated one from the Alexandria database", "space_group": "F-43m", "cell": {"a": 6.117}, "sites": [["V", "4a", 0, 0, 0], ["W", "4b", 0.5, 0.5, 0.5], ["Mo", "4c", 0.25, 0.25, 0.25], ["Cr", "4d", 0.75, 0.75, 0.75]]}}, "values": {"formation_energy_eV_per_atom": 0.008, "energy_above_hull_meV_per_atom": 96, "cohesive_energy_eV_per_atom": 5.43, "band_gap_eV": 0.0, "states_at_fermi_level_per_eV_per_atom": 0.62, "unenhanced_sommerfeld_coefficient_mJ_per_K2_per_mol_of_atoms": 1.47, "density_g_per_cm3": 11.17, "volume_Å3_per_atom": 14.23, "magnetic_order": "ferrimagnetic", "kind_of_order_is_decided_in_this_method": true, "net_moment_μB_per_formula_unit": 0.45, "formation_energy_with_spin_orbit_eV_per_atom": 0.016, "band_gap_with_spin_orbit_eV": 0.0, "states_at_fermi_level_with_spin_orbit_per_eV_per_atom": 0.63, "dimensions_of_bonding": 3, "is_polar": false, "nearest_neighbours_Å": {"V–Mo": 2.64, "W–Cr": 2.64, "W–Mo": 2.64}, "neighbours": {"V": "4 Mo at 2.64 Å, 4 Cr at 2.64 Å and 6 W at 3.05 Å", "W": "4 Mo at 2.64 Å, 4 Cr at 2.64 Å and 6 V at 3.05 Å", "Mo": "4 V at 2.64 Å, 4 W at 2.64 Å and 6 Cr at 3.05 Å", "Cr": "4 W at 2.64 Å, 4 V at 2.64 Å and 6 Mo at 3.05 Å"}, "lowest_mixture_of_other_formulas": [{"formula": "VWMo", "space_group": "I4mm", "share_of_atoms": 0.75, "formation_energy_eV_per_atom": -0.117, "structure_is_from": "OQMD"}, {"formula": "Cr", "share_of_atoms": 0.25}], "energy_above_that_mixture_meV_per_atom": 96}, "notes_on_the_results": {"notes": ["The formation energy is relative to bcc V, bcc W, bcc Mo and antiferromagnetic bcc Cr."]}, "run_times": {"relaxation_and_ground_state": ["The learned potential PET-OMat, first guess at the structure, which DFT may not use (4 atoms): 8 s on 4 vCPUs (Intel Xeon).", "r²SCAN single point, 2 runs (4 atoms, spin-polarised): 10 s (6×6×6 k-mesh) and 15 s (8×8×8 k-mesh, light settings) on 4 vCPUs (AMD EPYC).", "r²SCAN relaxation, 2 runs (4 atoms, spin-polarised, 6 steps): 13 s (8×8×8 k-mesh) and 14 s (9×9×9 k-mesh) on 4 vCPUs (AMD EPYC).", "r²SCAN relaxation, 2 runs (4 atoms, 16×16×16 k-mesh, spin-polarised, 5 steps): 16 to 17 s each on 16 vCPUs (AMD EPYC).", "r²SCAN single point, 13 runs (light settings): from 5 s (4 atoms, 8×8×8 k-mesh) to 28 s (16 atoms, 128 k-points, spin-polarised) on 4 vCPUs (AMD EPYC), summing to 3.0 min.", "r²SCAN single point with band energies (4 atoms, 16×16×16 k-mesh, bands at 132 k-points, spin-polarised): 24 s on 4 vCPUs (AMD EPYC).", "r²SCAN single point with density of states (4 atoms, 13×13×13 k-mesh, spin-polarised): 15 s on 4 vCPUs (AMD EPYC).", "r²SCAN+SOC single point with density of states (4 atoms, 13×13×13 k-mesh): 35 s on 16 vCPUs (AMD EPYC).", "Together these used 37 vCPU-minutes."]}}